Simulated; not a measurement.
{"formula": "CaAu6Zn", "space_group": "P4/mmm", "property": "Bader charges", "method": {"name": "r²SCAN, with Bader's analysis of the density", "program": "our DFT code", "known_error": "In our tests on over 100 crystals, our DFT code's and VASP's mean charges of an element differed by 0.01 e in the median, and by about 0.3 e at most, in perchlorates, where our DFT code's match a calculation with all the electrons."}, "notes": ["Sites are numbered by element in the order of the structure's list, and are given only where an element's atoms differ by 0.05 e or more.", "A Bader charge is not an oxidation state: in a salt it's usually smaller, and in an alloy it also counts how the atoms share the space.", "Our own script averages the atoms' charges, and gives any maximum of the density on a bond between two like atoms of a non-metal or metalloid to those atoms.", "Electrons between the atoms, as in an electride, count as an atom's unless the density has a maximum there.", "The values leave out spin–orbit coupling."], "values": {"mean_charges_e": {"Ca": 1.49, "Au": -0.36, "Zn": 0.66}, "charges_of_unlike_sites_e": {"Au1": -0.59, "Au2": -0.24}, "mean_basin_volumes_Å3": {"Ca": 13.8, "Au": 22.6, "Zn": 11.6}}, "structure": {"cell": {"a": 3.96, "c": 10.25}, "sites": [["Ca", "1a", 0, 0, 0], ["Au", "2h", 0.5, 0.5, 0.1293], ["Au", "4i", 0, 0.5, 0.3292], ["Zn", "1b", 0, 0, 0.5]], "relaxed_in": "r²SCAN", "starting_structure": "a calculated one from the Alexandria database"}, "ground_state": {"method": "r²SCAN", "program": "our DFT code", "energy_above_hull_meV_per_atom": 63, "magnetic_order": "none"}, "run_times": {"this_property": ["Our DFT code, r²SCAN single point with Bader charges (8 atoms, 588 k-points): 22 s on 4 vCPUs (AMD EPYC)."]}}